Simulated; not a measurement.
{"formula": "Sr2Zn4GaSn3", "space_group": "P-4m2", "property": "plasma frequency and Fermi velocity", "method": {"name": "r²SCAN", "program": "The DFT code and BoltzTraP2 26.3.1", "known_error": "In our tests on 28 metals, its plasma frequencies missed the measured ones by 13% in the median and were mostly too high, most of all in the magnets Fe and FeSn, at 1.7 and 2.6 times the measured."}, "notes": ["BoltzTraP2 interpolated the bands from 1440 irreducible k-points. The sums over the Fermi surface are at 300 K, without spin–orbit coupling. The plasma frequency is Drude's, unscreened. All electrons are taken to have one mean free path λ, which isn't calculated. Correlations that make electrons heavier are left out."], "structure": {"cell": {"a": 4.515, "c": 11.374}, "sites": [["Sr", "2g", 0, 0.5, 0.2515], ["Zn", "1a", 0, 0, 0], ["Zn", "1b", 0.5, 0.5, 0], ["Zn", "2g", 0, 0.5, 0.632], ["Ga", "1c", 0.5, 0.5, 0.5], ["Sn", "1d", 0, 0, 0.5], ["Sn", "2g", 0, 0.5, 0.8643]], "relaxed_in": "r²SCAN", "starting_structure": "a calculated one from the Alexandria database"}, "values": {"plasma_frequency_eV": 4.37, "rms_fermi_velocity_1e5_m_per_s": 8.61, "resistivity_times_mean_free_path_1e-16_ohm_m2": 24.6, "lowest_plasma_frequency_eV": 1.8, "highest_plasma_frequency_eV": 5.19, "resistivity_times_mean_free_path_along_best_axis_1e-16_ohm_m2": 18.0, "resistivity_times_mean_free_path_along_worst_axis_1e-16_ohm_m2": 93.0}, "ground_state": {"method": "r²SCAN", "program": "dft", "energy_above_hull_meV_per_atom": 8, "magnetic_order": "none"}, "notes_on_the_results": {"notes": ["The plasma frequency is 5.19 eV in the ab plane and 1.80 along c, with a root mean square of 4.37. On their own k-mesh, these sums have 0.23 states per eV and atom at the Fermi level.", "The resistivity times λ is 18.0 × 10⁻¹⁶ Ω m² in the ab plane and 93.0 along c, with a harmonic mean of 24.6."]}, "run_times": {"this_property": ["r²SCAN single point with band energies (10 atoms, 196 k-points, bands at 42 k-points): 29 s on 4 vCPUs (AMD EPYC).", "r²SCAN single point with band energies, 8 runs (10 atoms, 196 k-points): from 14 s (bands at 234 k-points) to 49 s (bands at 1,440 k-points) on 16 vCPUs (AMD EPYC), summing to 4.0 min.", "BoltzTraP2, band interpolation and Boltzmann transport, 5 runs (10 atoms): from 4 s (4 bands, 42 irreducible k-points) to 21 s (5 bands, 1,440 irreducible k-points) on 4 vCPUs (AMD EPYC), summing to 43 s.", "Together these used 69 vCPU-minutes."]}}